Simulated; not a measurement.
{"formula": "RaCo2(PO4)2·H2O", "space_group": "C2", "property": "orbital make-up of the electronic states", "method": {"name": "r²SCAN+U (U = 2.3 eV on Co), with Löwdin's projections of the states", "program": "our DFT code", "known_error": "In our tests on eleven compounds of Cr to Ni, VASP's U, which acts on other orbitals than our DFT code's, gave the d states 1 to 9 points more of the valence edge, in one made the lowest empty state another band's, and moved the d states' centre up by up to 0.4 eV and the anion's p down by up to 0.6 in the five where those were compared, while another choice of orbitals often changes a share by 10 to 60% of itself."}, "notes": ["Our DFT code projects the states on free atoms' orbitals, made orthogonal by Löwdin's method, and our own script averages over energy, so counts and shares are approximate.", "A shell's centre is the mean energy of the middle 80% of its filled states, over all its element's atoms, and its marks are the means around their 10% and 90% points. Its count includes its share of the bonds, so a formally empty shell has one too.", "What a shell has below the lowest energy that is counted, as in the 2s bands of N, O and F, is left out, so its count can be short.", "Energies are from the valence-band top, and states are counted down to −12 eV. A shell may have gaps between its marks, so its centre is a mean and needn't be a level. Weight in a distant band can pull a mark far out, and the centre too.", "The U lowers the filled states of the shell that it acts on and raises the empty ones, so these figures depend on its size.", "The shares of the highest filled and the lowest empty state are means over any states that are degenerate with them. Those within 0.3 eV can differ, since a flatter band nearby can outweigh that state.", "The rest of the states lies in shells that aren't named, such as most elements' outer s, or in no orbital, as between the atoms. Most metals' empty p shells aren't projected on, so their neighbours' counts and shares take in part of that weight.", "The empty d shell of Ra is projected on for the shares, and not for the counts.", "The d shell of Ra is wide enough to take in part of the neighbours' states, so its weight in the filled states can be too high.", "The values leave out spin–orbit coupling.", "The remaining notes are on the crystal's structure and ground state.", "Nearly all the compounds of Ra from which the hull is built are copies of like elements' compounds, so a missing competing phase is likelier than usual.", "In our tests on oxides, the gap in r²SCAN with a U missed measured ones by 0.5 eV on average, and was about as often too wide as too narrow.", "r²SCAN+U can choose the wrong magnetic order, or give one to a crystal that really has none."], "caution": "The crystal's structure or ground state is in some doubt; see the notes after the results.", "values": {"filled_shells": {"Co 3d": {"electrons_per_atom": 7.2, "centre_eV": -2.25, "lower_mark_eV": -5.1, "upper_mark_eV": -0.2}, "H 1s": {"electrons_per_atom": 0.4, "centre_eV": -8.28, "lower_mark_eV": -8.9, "upper_mark_eV": -4.6}, "P 3p": {"electrons_per_atom": 1.0, "centre_eV": -5.41, "lower_mark_eV": -6.5, "upper_mark_eV": -2.9}, "O 2p": {"electrons_per_atom": 5.1, "centre_eV": -3.44, "lower_mark_eV": -7.1, "upper_mark_eV": -0.9}}, "shares_within_0.3_eV_of_the_valence_band_top_percent": {"Co 3d": 67, "O 2p": 31, "the rest": 1}, "shares_within_0.3_eV_of_the_conduction_band_bottom_percent": {"Co 3d": 92, "O 2p": 5, "the rest": 2}, "shares_of_the_highest_filled_state_percent": {"Co 3d": 63, "O 2p": 36, "the rest": 1}, "shares_of_the_lowest_empty_state_percent": {"Co 3d": 90, "O 2p": 4, "P 3p": 1, "the rest": 5}}, "structure": {"cell": {"a": 9.303, "b": 4.92, "c": 8.474, "beta": 91.71}, "sites": [["Ra", "2a", 0, 0, 0], ["Co", "4c", 0.1685, 0.4391, 0.6445], ["H", "4c", 0.0587, 0.0538, 0.435], ["P", "4c", 0.1538, 0.507, 0.2659], ["O", "2b", 0, 0.1696, 0.5], ["O", "4c", 0.0061, 0.5503, 0.7843], ["O", "4c", 0.1827, 0.2009, 0.2598], ["O", "4c", 0.1824, 0.6331, 0.433], ["O", "4c", 0.2486, 0.1698, 0.8419]], "relaxed_in": "r²SCAN+U (U = 2.3 eV on Co)", "starting_structure": "a guess, made by putting other elements into another crystal's structure, with its cell estimated from like compounds, by learned potentials and a fit to DFT's volumes"}, "ground_state": {"method": "r²SCAN+U", "program": "our DFT code", "energy_above_hull_meV_per_atom": 9, "magnetic_order": "antiferromagnetic"}, "notes_on_the_results": {"notes": ["The remaining notes are on the crystal's structure and ground state.", "The electrons with a U may settle in several states, and this is the lowest that a search found in this cell."]}, "run_times": {"this_property": ["Our DFT code, r²SCAN+U single point with density of states, 2 runs (32 atoms, 108 k-points, 1,008-point k-mesh for the density of states, spin-polarised): 18 min each on 16 vCPUs (Intel Xeon).", "Of these, the runs added for the analysis of the shells (methods run: r²SCAN+U) used 4.8 vCPU-hours.", "Of these, the runs added for the analysis of the band edges (methods run: r²SCAN+U) used 4.7 vCPU-hours.", "A calculation may also rest on runs that weren't added for it."]}}